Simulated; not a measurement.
{"formula": "MgZn4O5", "space_group": "P3m1", "property": "self-trapping of a carrier as a small polaron", "of": {"carrier": "electron"}, "method": {"name": "r²SCAN supercell at one k-point, searched from several distortions in PBEsol, with the carrier's self-interaction avoided by taking its energy from an orbital of the distorted, neutral cell and its forces from a run with a twentieth of it", "program": "VASP 6.6.1, with our DFT code for the permittivities", "known_error": "In 34 cases in oxides and halides, of which only three were free holes, it agreed with measurement on whether a carrier traps itself."}, "notes": ["A starting distortion around a single atom was calculated for Zn, and for no other element. A lower state may have been missed, since the starting structures covered three of the eight sites of Zn.", "Only a few of the crystal's bonds and sites were distorted, so a trap elsewhere isn't ruled out.", "The remaining notes are on the crystal's structure and ground state.", "The gap of an oxide of Zn, Cd, In or tetravalent Sn in r²SCAN is often half the real one."], "values": {"trapping_energy_eV": 0.0}, "structure": {"cell": {"a": 3.245, "c": 25.895}, "sites": [["Mg", "1a", 0, 0, 0], ["Mg", "1a", 0, 0, 0.1993], ["Zn", "1a", 0, 0, 0.3981], ["Zn", "1a", 0, 0, 0.5985], ["Zn", "1a", 0, 0, 0.799], ["Zn", "1b", "1/3", "2/3", 0.0984], ["Zn", "1b", "1/3", "2/3", 0.2978], ["Zn", "1b", "1/3", "2/3", 0.4983], ["Zn", "1b", "1/3", "2/3", 0.6988], ["Zn", "1b", "1/3", "2/3", 0.8992], ["O", "1a", 0, 0, 0.1229], ["O", "1a", 0, 0, 0.3215], ["O", "1a", 0, 0, 0.522], ["O", "1a", 0, 0, 0.7224], ["O", "1a", 0, 0, 0.9235], ["O", "1b", "1/3", "2/3", 0.0221], ["O", "1b", "1/3", "2/3", 0.2214], ["O", "1b", "1/3", "2/3", 0.4218], ["O", "1b", "1/3", "2/3", 0.6222], ["O", "1b", "1/3", "2/3", 0.8227]], "relaxed_in": "r²SCAN", "starting_structure": "a calculated one from the Materials Project"}, "ground_state": {"method": "r²SCAN", "program": "our DFT code", "energy_above_hull_meV_per_atom": 22, "magnetic_order": "none"}, "notes_on_the_results": {"notes": ["The supercell has 180 atoms, and its images lie 9.7 Å apart. In that cell, at one mean-value k-point, away from Γ, VASP relaxed four starting distortions with PBEsol, in which none bound the electron, and then the likeliest of them with r²SCAN. In r²SCAN, at that k-point, the undistorted cell's lowest empty orbital is 54% on O and 46% on Zn, counting only what lies within spheres about the atoms, which would miss much of it if it is s-like.", "No self-trapped electron was found. From the likeliest starting structure it spread too far to count as localised in both functionals, even when the forces that it exerts on the atoms were artificially increased. So the trapping energy is given as 0. A large polaron, wider than the cell, isn't ruled out."]}, "run_times": {"this_property": ["Our DFT code, r²SCAN single point (20 atoms, 49 k-points): 9 s on 4 vCPUs (AMD EPYC).", "Our DFT code, r²SCAN DFPT Γ-point phonons, permittivity and Born charges with their ground state (20 atoms, 144 k-points, further k-points of its own for the field's response): 92 s on 16 vCPUs (AMD EPYC)."]}}